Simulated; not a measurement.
{"formula": "Na3MnZr2Se6", "space_group": "C2/m", "property": "Bader charges", "method": {"name": "r²SCAN, with Bader's analysis of the density", "program": "our DFT code", "known_error": "In our tests on over 100 crystals, our DFT code's and VASP's mean charges of an element differed by 0.01 e in the median, and by about 0.3 e at most, in perchlorates, where our DFT code's match a calculation with all the electrons."}, "notes": ["A Bader charge is not an oxidation state: in a salt it's usually smaller, and in an alloy it also counts how the atoms share the space.", "Our own script averages the atoms' charges, and gives any maximum of the density on a bond between two like atoms of a non-metal or metalloid to those atoms.", "Electrons between the atoms, as in an electride, count as an atom's unless the density has a maximum there.", "The remaining notes are on the crystal's structure and ground state.", "Without a U, r²SCAN can turn an insulating sulfide or selenide with moments into a metal, as r²SCAN did GaV₄S₈ in our tests, though most such metals had no gap in HSE06 either.", "r²SCAN can give a metal moments that are too large, or that the real one lacks, and can choose the wrong order."], "caution": "The crystal's structure or ground state is in some doubt; see the notes after the results.", "structure": {"cell": {"a": 6.749, "b": 11.681, "c": 7.301, "beta": 107.94}, "sites": [["Na", "2a", 0, 0, 0], ["Na", "4g", 0, 0.3337, 0], ["Mn", "2d", 0, 0.5, 0.5], ["Zr", "4h", 0, 0.1666, 0.5], ["Se", "4i", 0.2401, 0, 0.7229], ["Se", "8j", 0.2413, 0.333, 0.7224]], "relaxed_in": "r²SCAN", "starting_structure": "a calculated one from the Alexandria database"}, "values": {"mean_charges_e": {"Na": 0.86, "Mn": 1.18, "Zr": 1.98, "Se": -1.29}, "mean_basin_volumes_Å3": {"Na": 9.3, "Mn": 12.6, "Zr": 14.0, "Se": 34.2}}, "ground_state": {"method": "r²SCAN", "program": "our DFT code", "energy_above_hull_meV_per_atom": 15, "magnetic_order": "antiferromagnetic", "kind_of_order_is_decided_in_this_method": false}, "notes_on_the_results": {"notes": ["The remaining notes are on the crystal's structure and ground state.", "The magnetic order is undecided, since the lowest states are too close to rank with confidence.", "The ground state's Fermi level lies about 0.4 eV above a gap of about 0.9 eV, with 2 electrons between them for every 24 atoms."]}, "run_times": {"this_property": ["Our DFT code, r²SCAN single point with Bader charges (24 atoms, 192 k-points, spin-polarised): 1.7 min on 16 vCPUs (Intel Xeon)."]}}